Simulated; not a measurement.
{"material": "amorphous CaTiO₃ on GaN", "family": "amorphous insulators on GaN and silicon carbide", "design": {"channel": "GaN", "host": "Ca", "guest": "Ti", "share": 0.5, "nitrogen": 0}, "what": "one cell of amorphous CaTiO₃", "formula": "Ca21Ti21O63", "method": "Quenched from the melt with the learned potential PET-MAD, which also gave the vibrations, and relaxed with its cell in r²SCAN (our DFT code). The gap with vibrations is from one snapshot, so its difference from the gap at rest is noisy. A gap is at Γ. It passes over one filled level for every 20 anions, and up to as many empty ones that are spread over fewer than ten atoms. The optical permittivity is from r²SCAN in VASP.", "check_against_measurements": {"summary": "Barriers for holes were compared with 18 photoemission values from three groups, mostly of simple oxides on GaN. A change of insulator within one group's values was 0.63 eV off, against 1.03 eV for predicting no change, but among the metal oxides alone it was hardly better than predicting no change. Barriers for electrons failed the same check (1.6 eV off, no better than no change), and oxynitrides, the interface's own dipole and the other properties are unchecked.", "properties": {"barrier for holes": {"bar": "missed, with an error in a change of 0.63 eV, where 0.5 was allowed and predicting no change gives 1.03", "least_change_taken_as_resolved": "0.65 eV"}}, "failed": {"barrier for electrons": "an error in a change of 1.63 eV, against a bar of 0.50 and 1.60 for predicting no change"}}, "known_limit": "Against 12 measured cases on GaN and SiC, ten of this method's conduction edges were within about 0.8 eV, as often high as low. MgO's was about 3 eV too low, and that of an oxide of Al and Ti 1.5 eV too high. So a change in the barrier for electrons between insulators was no better than predicting none.", "caveats": ["By our own rule, a cell is partly crystallised if its cations' strongest Bragg peak is over half a perfect crystal's. Glassy ones have 0.15 to 0.4 of it, and some lie between.", "The hybrid's gaps of these glasses can miss those of real films by about 2 eV either way. Silica's is 9.9 eV against a measured 8.9 (Afanas'ev and Stesmans, 2000), and MgO's barriers on GaN are 2.3 eV for holes and 0.1 for electrons, against a measured 1.2 and 2.8 (Supardan and colleagues, 2019)."], "quench_ps": 13.8, "partly_crystallised": false, "density_g_cm3": 3.28, "optical_permittivity_zz": 3.903, "gap_ev": {"r2scan": 3.85, "hse06": 5.084, "dielectric_dependent_pbe0": 5.917, "dielectric_dependent_pbe0_with_vibrations": 5.683}, "cations": {"Ca": {"anions_around": 6.143, "median_bond_angstrom": 2.396}, "Ti": {"anions_around": 5.095, "median_bond_angstrom": 1.898}}, "largest_force_left_ev_angstrom": 0.047, "structure_from_learned_potential": {"lattice_angstrom": [[11.432, 0.0, 0.0], [0.0, 11.432, 0.0], [0.0, 0.0, 11.432]], "sites_fractional": [["O", 0.8239, 0.0722, 0.0828], ["Ca", 0.2605, 0.8359, 0.2628], ["Ca", 0.1358, 0.5541, 0.8572], ["Ti", 0.202, 0.3634, 0.0933], ["Ca", 0.6667, 0.4301, 0.6121], ["O", 0.2606, 0.2808, 0.5675], ["O", 0.8424, 0.595, 0.0842], ["Ca", 0.7997, 0.6543, 0.4203], ["O", 0.646, 0.4545, 0.0209], ["O", 0.304, 0.1769, 0.7877], ["Ca", 0.9277, 0.21, 0.1839], ["O", 0.0872, 0.435, 0.014], ["O", 0.9772, 0.9878, 0.3343], ["Ca", 0.779, 0.1284, 0.6958], ["O", 0.1056, 0.1854, 0.9739], ["O", 0.1405, 0.9298, 0.8942], ["O", 0.9132, 0.5303, 0.861], ["O", 0.8412, 0.8005, 0.2766], ["O", 0.2413, 0.7983, 0.4469], ["Ca", 0.928, 0.4687, 0.6687], ["O", 0.5776, 0.2491, 0.8974], ["O", 0.5509, 0.1257, 0.1692], ["Ca", 0.5154, 0.3173, 0.1018], ["O", 0.5332, 0.7337, 0.9844], ["O", 0.3417, 0.4654, 0.6303], ["O", 0.3415, 0.3774, 0.0192], ["O", 0.1955, 0.8436, 0.6702], ["Ti", 0.8089, 0.7457, 0.671], ["O", 0.6206, 0.0186, 0.62], ["O", 0.8997, 0.8066, 0.5535], ["O", 0.9222, 0.7493, 0.7816], ["Ti", 0.7795, 0.4411, 0.1161], ["Ti", 0.5669, 0.4975, 0.3117], ["Ti", 0.5703, 0.8715, 0.5998], ["O", 0.0568, 0.6913, 0.9784], ["O", 0.995, 0.2426, 0.3698], ["O", 0.1514, 0.0908, 0.4912], ["O", 0.1725, 0.223, 0.1891], ["Ti", 0.9711, 0.8676, 0.2217], ["O", 0.6297, 0.6507, 0.3075], ["Ca", 0.488, 0.1161, 0.7602], ["Ti", 0.9492, 0.417, 0.3932], ["O", 0.4038, 0.2736, 0.3916], ["O", 0.4896, 0.9311, 0.861], ["O", 0.0857, 0.4105, 0.4925], ["O", 0.0805, 0.7568, 0.224], ["Ti", 0.8228, 0.9495, 0.9767], ["Ca", 0.2043, 0.2996, 0.3685], ["O", 0.2733, 0.7981, 0.0485], ["Ti", 0.9004, 0.6654, 0.933], ["Ti", 0.232, 0.14, 0.6332], ["Ca", 0.033, 0.565, 0.176], ["O", 0.6749, 0.4025, 0.2411], ["O", 0.4552, 0.4907, 0.2116], ["Ti", 0.6877, 0.0515, 0.1819], ["Ti", 0.5472, 0.8025, 0.3414], ["O", 0.7997, 0.3178, 0.7619], ["Ca", 0.9759, 0.3175, 0.8938], ["O", 0.5215, 0.2755, 0.6246], ["O", 0.9744, 0.5775, 0.3794], ["Ti", 0.6083, 0.8304, 0.8926], ["Ti", 0.6824, 0.364, 0.8804], ["O", 0.6323, 0.9119, 0.2643], ["O", 0.8253, 0.3217, 0.0239], ["O", 0.1077, 0.0987, 0.7331], ["Ti", 0.4243, 0.3509, 0.5315], ["Ca", 0.4093, 0.4291, 0.8241], ["O", 0.4443, 0.7741, 0.2284], ["O", 0.7695, 0.7761, 0.942], ["Ca", 0.4536, 0.9448, 0.0747], ["O", 0.9418, 0.8682, 0.0573], ["O", 0.8297, 0.4144, 0.4895], ["Ca", 0.33, 0.785, 0.8275], ["Ca", 0.4671, 0.0922, 0.3694], ["Ti", 0.1799, 0.4367, 0.6229], ["Ca", 0.3882, 0.6149, 0.067], ["Ca", 0.0171, 0.9243, 0.7209], ["Ca", 0.7926, 0.9451, 0.4267], ["O", 0.3329, 0.0225, 0.238], ["O", 0.7858, 0.6017, 0.6219], ["O", 0.5325, 0.4643, 0.4678], ["Ti", 0.2266, 0.0815, 0.1387], ["Ca", 0.7014, 0.7359, 0.1291], ["O", 0.8506, 0.0034, 0.8345], ["O", 0.6595, 0.9374, 0.0252], ["Ti", 0.0037, 0.1027, 0.4445], ["O", 0.4292, 0.8036, 0.6523], ["O", 0.468, 0.8959, 0.4493], ["O", 0.9003, 0.0674, 0.558], ["O", 0.6642, 0.7979, 0.4918], ["Ca", 0.0813, 0.7049, 0.5071], ["O", 0.3501, 0.0369, 0.5988], ["O", 0.1967, 0.4534, 0.2206], ["O", 0.1058, 0.3769, 0.7489], ["O", 0.3083, 0.0658, 0.0033], ["Ti", 0.3083, 0.8736, 0.5675], ["O", 0.1199, 0.9633, 0.1439], ["O", 0.9098, 0.4069, 0.2294], ["Ti", 0.1242, 0.8388, 0.0219], ["Ti", 0.1916, 0.1004, 0.8795], ["O", 0.6024, 0.4624, 0.7909], ["O", 0.7578, 0.1087, 0.3051], ["O", 0.3217, 0.5984, 0.8809], ["O", 0.6613, 0.8035, 0.7299], ["O", 0.1115, 0.5805, 0.6512]]}, "structure_after_r2scan": {"lattice_angstrom": [[11.616, -0.289, 0.336], [-0.289, 10.975, -0.03], [0.336, -0.03, 11.354]], "sites_fractional": [["O", 0.8335, 0.0235, 0.1368], ["Ca", 0.2449, 0.8421, 0.2833], ["Ca", 0.1312, 0.5592, 0.8527], ["Ti", 0.2086, 0.3632, 0.0629], ["Ca", 0.6814, 0.411, 0.6004], ["O", 0.2595, 0.2906, 0.542], ["O", 0.847, 0.5711, 0.0938], ["Ca", 0.7685, 0.6406, 0.4081], ["O", 0.6754, 0.4221, 0.0199], ["O", 0.3081, 0.1774, 0.7691], ["Ca", 0.9767, 0.1847, 0.1783], ["O", 0.0871, 0.4208, 0.9963], ["O", 0.9549, 0.0165, 0.3416], ["Ca", 0.7657, 0.1115, 0.7323], ["O", 0.1312, 0.1885, 0.9912], ["O", 0.1403, 0.928, 0.9084], ["O", 0.9101, 0.5294, 0.8672], ["O", 0.8268, 0.8122, 0.3036], ["O", 0.2133, 0.8185, 0.4766], ["Ca", 0.9305, 0.4655, 0.6775], ["O", 0.6022, 0.2236, 0.8702], ["O", 0.5551, 0.123, 0.1553], ["Ca", 0.5055, 0.2927, 0.0606], ["O", 0.5199, 0.7276, 0.9927], ["O", 0.3459, 0.4849, 0.6264], ["O", 0.3469, 0.3803, 0.9831], ["O", 0.2369, 0.9413, 0.6998], ["Ti", 0.8175, 0.7437, 0.6871], ["O", 0.6208, 0.0063, 0.6226], ["O", 0.8973, 0.8335, 0.5768], ["O", 0.929, 0.7559, 0.7945], ["Ti", 0.8038, 0.4017, 0.125], ["Ti", 0.5527, 0.4597, 0.3034], ["Ti", 0.5654, 0.8518, 0.6051], ["O", 0.0607, 0.683, 0.9908], ["O", 0.0383, 0.2552, 0.377], ["O", 0.1161, 0.0632, 0.5397], ["O", 0.2105, 0.2401, 0.187], ["Ti", 0.9417, 0.8868, 0.2261], ["O", 0.6101, 0.6318, 0.2972], ["Ca", 0.485, 0.1136, 0.7463], ["Ti", 0.9627, 0.4158, 0.3921], ["O", 0.433, 0.3286, 0.3657], ["O", 0.4938, 0.9252, 0.8564], ["O", 0.1111, 0.4662, 0.466], ["O", 0.0625, 0.7794, 0.2263], ["Ti", 0.8217, 0.9327, 0.9883], ["Ca", 0.2316, 0.3513, 0.3444], ["O", 0.2655, 0.8142, 0.0716], ["Ti", 0.9016, 0.6657, 0.9479], ["Ti", 0.233, 0.1462, 0.6255], ["Ca", 0.0332, 0.5695, 0.1681], ["O", 0.6859, 0.3934, 0.2532], ["O", 0.487, 0.4806, 0.1669], ["Ti", 0.6719, 0.033, 0.1951], ["Ti", 0.5265, 0.7779, 0.3349], ["O", 0.8144, 0.3117, 0.7631], ["Ca", 0.992, 0.2774, 0.8801], ["O", 0.5145, 0.2814, 0.6138], ["O", 0.9512, 0.5804, 0.3661], ["Ti", 0.606, 0.8269, 0.8963], ["Ti", 0.6942, 0.3611, 0.8666], ["O", 0.5864, 0.8827, 0.2193], ["O", 0.855, 0.2766, 0.0406], ["O", 0.0969, 0.1282, 0.7635], ["Ti", 0.4324, 0.374, 0.5301], ["Ca", 0.4182, 0.4791, 0.8114], ["O", 0.3998, 0.7257, 0.2686], ["O", 0.7578, 0.7577, 0.9525], ["Ca", 0.4547, 0.9459, 0.075], ["O", 0.9346, 0.8424, 0.0573], ["O", 0.8544, 0.3858, 0.5019], ["Ca", 0.321, 0.8145, 0.8394], ["Ca", 0.4727, 0.1005, 0.3698], ["Ti", 0.1848, 0.4622, 0.6091], ["Ca", 0.3559, 0.6147, 0.0845], ["Ca", 0.0302, 0.9363, 0.7204], ["Ca", 0.7786, 0.9563, 0.4562], ["O", 0.3313, 0.0257, 0.2358], ["O", 0.8046, 0.5994, 0.6147], ["O", 0.5544, 0.4833, 0.4793], ["Ti", 0.2374, 0.0876, 0.1316], ["Ca", 0.6497, 0.6247, 0.0938], ["O", 0.8721, 0.0104, 0.8575], ["O", 0.6628, 0.9546, 0.9985], ["Ti", 0.9984, 0.1173, 0.463], ["O", 0.4153, 0.8019, 0.6539], ["O", 0.4622, 0.8908, 0.4488], ["O", 0.8765, 0.1043, 0.5651], ["O", 0.6466, 0.7838, 0.4839], ["Ca", 0.056, 0.693, 0.4932], ["O", 0.3543, 0.07, 0.5446], ["O", 0.2124, 0.4824, 0.1803], ["O", 0.1021, 0.3828, 0.7258], ["O", 0.327, 0.0748, 0.9947], ["Ti", 0.3178, 0.8954, 0.5641], ["O", 0.1015, 0.9938, 0.1451], ["O", 0.9269, 0.3841, 0.2317], ["Ti", 0.1161, 0.839, 0.045], ["Ti", 0.1984, 0.0964, 0.8754], ["O", 0.6166, 0.4638, 0.7855], ["O", 0.6758, 0.076, 0.3429], ["O", 0.3091, 0.6193, 0.8853], ["O", 0.6623, 0.7913, 0.7324], ["O", 0.1206, 0.6057, 0.6536]]}, "run_times": ["r²SCAN and HSE06 on the channel's crystal in our DFT code (4 atoms): 11 s on 16 vCPUs (Intel Xeon).", "melt, quench and vibrations of the glass with PET-MAD, 6 runs (105 atoms): 1,193 to 3,010 s each on 4 vCPUs (AMD EPYC, Intel Xeon).", "r²SCAN relaxation of the glass in our DFT code, 6 runs (105 atoms): 126 to 550 s each on 16 vCPUs (AMD EPYC, Intel Xeon).", "levels of the glass in our DFT code, once with HSE06 and twice with dielectric-dependent PBE0, 6 runs (105 atoms): 254 to 736 s each on 16 vCPUs (AMD EPYC, Intel Xeon).", "melt and quench of the insulator on the channel with PET-MAD, 10 runs (287 atoms): 1,494 to 7,200 s each on 16 vCPUs (AMD EPYC).", "r²SCAN relaxation of the stack in our DFT code, 10 runs (377 atoms): 520 to 1,186 s each on 16 vCPUs (AMD EPYC, Intel Xeon)."]}